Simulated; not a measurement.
{"formula": "Ca2LaNbO6", "space_group": "R3", "property": "point defect", "of": {"defect": "O vacancy", "site": ["O", "9b", 0.066, 0.6712, 0.2839]}, "method": {"name": "DD-RSH-CAM supercell at one k-point, with the atoms held where r²SCAN left them after a search in PBEsol, and corrected for its size", "program": "VASP 6.6.1, with our DFT code for the band gap and the permittivities, and pydefect 0.10.1 for the correction", "known_error": "Seven anion vacancies' levels were 0.2 eV from measured ones on average."}, "notes": ["Charges from +2 to 0 were calculated, in a supercell of 60 atoms whose images lie 10.1 Å apart. There, at one mean-value k-point, away from Γ, VASP relaxed seven defect structures with PBEsol, and then, with r²SCAN, the best at each charge that the defect held. A relaxation stops, often at its first step in the second functional, once it is predicted to gain under 4 meV more in the first or 8 meV in the second, and that gain is counted. One that runs out of steps may have up to 50 meV left. The size correction (after Kumagai and Oba) uses a static permittivity of 21. Of two sites it is on the one that is lowest at a charge of +2, by 0.37 eV in PBEsol. Its other charges were started only there, and on another site its levels may differ.", "VASP then ran DD-RSH-CAM on three of the defect's structures and on the perfect cell, with the atoms held. Those are the states that were stable in r²SCAN or might become so, and the hybrid hasn't tested any other charge. The valence-band top is the perfect cell's highest level, moved by r²SCAN's step from its k-point to the true top, and the gap of 6.7 eV is DD-RSH-CAM's by our DFT code. DD-RSH-CAM's share of exact exchange falls from 100% at short range to 24% at long range, which is the inverse of the crystal's electronic permittivity, and is half way between at 0.3 Å. Where a band edge is made of d levels whose shell isn't full, DD-RSH-CAM's gap can be far too wide: by 1 to 3 eV in the monoxides from MnO to NiO (Liu et al., 2020, J. Phys.: Condens. Matter 32, 015502). In our tests it is 0.7 eV too wide in TiO₂, whose shell is empty, and in LiCoO₂, whose cobalt has no moment, it is 6.5 eV where HSE06 gives 4.2.", "The remaining notes are on the crystal's structure and ground state.", "The crystal lies 60 meV per atom above another structure of this formula, one built by analogy with a form of Ca₂NdNbO₆, in space group Pc.", "In a wide-gap oxide of Ti, V, Nb, Ta, Mo or W, the gap in r²SCAN is typically 0 to 15% below the measured edge of absorption, by our tests."], "caution": "Some of these results are doubtful; see the notes after them.", "structure": {"cell": {"a": 5.771, "c": 14.967}, "sites": [["Ca", "3a", 0, 0, 0], ["Ca", "3a", 0, 0, 0.4956], ["La", "3a", 0, 0, 0.2241], ["Nb", "3a", 0, 0, 0.71], ["O", "9b", 0.0163, 0.3926, 0.4383], ["O", "9b", 0.066, 0.6712, 0.2839]], "relaxed_in": "r²SCAN", "starting_structure": "a calculated one from the Alexandria database"}, "values": {"host_band_gap_eV": 6.68, "stable_charges": [2, 1, 0], "further_charges_may_be_stable": true, "transition_levels": [{"charges": "+2/+1", "above_valence_band_eV": 4.35, "below_conduction_band_eV": 2.33}, {"charges": "+1/0", "above_valence_band_eV": 5.07, "below_conduction_band_eV": 1.61}]}, "ground_state": {"method": "r²SCAN", "program": "our DFT code", "energy_above_hull_meV_per_atom": 60, "magnetic_order": "none"}, "notes_on_the_results": {"notes": ["As the Fermi level rises through the gap, the defect's charge goes from +2 to +1, then 0. (+2/+1) lies 4.35 eV above the valence-band top and 2.33 eV below the conduction-band bottom. (+1/0) lies 5.07 eV above the valence-band top and 1.61 eV below the conduction-band bottom. No negative state was found to be stable in the gap.", "Counting from the valence-band top, the study from r²SCAN's energies, in HSE06's gap of 5.3 eV, has (+2/+1) at 3.50 eV; (+1/0) at 4.20 eV. That puts (+2/+1) 1.82 eV and (+1/0) 1.13 eV below HSE06's conduction-band bottom.", "At a charge of +2, its nearest Nb (at first 2.09 Å away) moves about 0.15 Å outwards, its 2 nearest Ca (at first 2.27 to 2.39 Å away) move about 0.25 Å outwards, and its nearest La (at first 2.30 Å away) moves by under 0.05 Å on average. At a charge of +1, with one unpaired electron and 41% of the atoms' spin on one Nb, its nearest Nb (at first 2.09 Å away) moves about 0.05 Å outwards, its 2 nearest Ca (at first 2.27 to 2.39 Å away) move about 0.1 Å outwards, and its nearest La (at first 2.30 Å away) moves by under 0.05 Å on average. At a charge of 0, its nearest Nb (at first 2.09 Å away) moves by under 0.05 Å on average, its 2 nearest Ca (at first 2.27 to 2.39 Å away) move by under 0.05 Å on average, and its nearest La (at first 2.30 Å away) moves about 0.05 Å inwards.", "At a charge of +1, DD-RSH-CAM leaves a force of 0.7 eV/Å, net of any in the perfect cell, on an atom, so that state might gain up to some tenths of an eV by relaxing.", "No run was made at a negative charge, since the search stops where PBEsol shows no level of the defect's own for more electrons, so such a state isn't ruled out."]}, "run_times": {"this_property": ["Our DFT code, r²SCAN DFPT permittivity and Born charges with their ground state (10 atoms, 4×4×4 k-mesh, further k-points of its own for the field's response): 9 s on 16 vCPUs (AMD EPYC).", "Our DFT code, RPA@r²SCAN dielectric matrix at one q-point with its ground state (10 atoms, 4 k-points, 1,292 empty bands, 150 eV screening cutoff): 10 s on 16 vCPUs (AMD EPYC).", "Our DFT code, DD-RSH-CAM single point (10 atoms, 50 k-points): 29 s on 16 vCPUs (AMD EPYC).", "Our DFT code, DD-RSH-CAM's screened stand-in single point with band energies (10 atoms, 50 k-points, bands at 6 k-points): 57 s on 16 vCPUs (AMD EPYC).", "Our DFT code, r²SCAN single point (10 atoms, 4×4×4 k-mesh): 8 s on 4 vCPUs (AMD EPYC).", "Our DFT code, HSE06 single point with band energies (10 atoms, 50 k-points, bands at 6 k-points): 46 s on 16 vCPUs (AMD EPYC).", "Our DFT code, r²SCAN single point with band energies (10 atoms, 5×5×5 k-mesh, bands at 4 k-points): 9 s on 4 vCPUs (AMD EPYC).", "Our DFT code, r²SCAN DFPT Γ-point phonons, permittivity and Born charges with their ground state (10 atoms, 4×4×4 k-mesh, further k-points of its own for the field's response): 19 s on 16 vCPUs (AMD EPYC).", "pydefect, finite-size charge corrections, 9 runs: 2 to 3 s each on 4 vCPUs, summing to 21 s.", "Its runs, timed or not, include those on the perfect crystal, and the semilocal search for the defect's structures."]}}